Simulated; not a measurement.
{"formula": "Na4CeAc3S8", "space_group": "R-3m", "property": "orbital make-up of the electronic states", "method": {"name": "r²SCAN+rVV10, with Löwdin's projections of the states", "program": "our DFT code", "known_error": "In our tests on 61 crystals, our DFT code and VASP agreed within 0.05 eV on a centre and 1 point on a share nine times in ten, but another choice of orbitals often changes a share by 10 to 60% of itself, and typically moves a centre by 0.1 eV, or by 0.3 for an early metal's d and 0.7 for a metal's p."}, "notes": ["Our DFT code projects the states on free atoms' orbitals, made orthogonal by Löwdin's method, and our own script averages over energy, so counts and shares are approximate.", "A shell's centre is the mean energy of the middle 80% of its filled states, over all its element's atoms, and its marks are the means around their 10% and 90% points. Its count includes its share of the bonds, so a formally empty shell has one too.", "The shares of the highest filled and the lowest empty state are means over any states that are degenerate with them. Those within 0.3 eV can differ, since a flatter band nearby can outweigh that state.", "The rest of the states lies in shells that aren't named, such as most elements' outer s, or in no orbital, as between the atoms. Most metals' empty p shells aren't projected on, so their neighbours' counts and shares take in part of that weight.", "The d shells of Ce and Ac are wide enough to take in part of the neighbours' states, so their weight in the filled states can be too high.", "The f shell of Ac is empty in the free atom, so its count is mixed in from other states, and its weight in the filled states depends much on the projection.", "These states are calculated without spin–orbit coupling, which would split Ce 4f.", "The remaining notes are on the crystal's structure and ground state.", "r²SCAN leaves the 4f electron of trivalent Ce at the Fermi level, which can make an insulator a metal. A partly filled 4f shell has several states in r²SCAN, and a calculation can end in one that is up to 0.1 eV per atom above the lowest.", "r²SCAN+rVV10 can choose the wrong magnetic order, or give one to a crystal that really has none."], "caution": "The crystal's structure or ground state is in some doubt; see the notes after the results.", "structure": {"cell": {"a": 8.6, "c": 19.739}, "sites": [["Na", "3a", 0, 0, 0], ["Na", "9e", 0.5, 0, 0], ["Ce", "3b", 0, 0, 0.5], ["Ac", "9d", 0.5, 0, 0.5], ["S", "6c", 0, 0, 0.2491], ["S", "18h", 0.1621, 0.8379, 0.5807]], "relaxed_in": "r²SCAN+rVV10", "starting_structure": "a calculated one from the Alexandria database"}, "values": {"filled_shells": {"Ce 5d": {"electrons_per_atom": 1.7, "centre_eV": null, "lower_mark_eV": null, "upper_mark_eV": -2.5}, "Ce 4f": {"electrons_per_atom": 1.2, "centre_eV": -0.26, "lower_mark_eV": -2.4, "upper_mark_eV": 0.0}, "Ac 6d": {"electrons_per_atom": 1.8, "centre_eV": null, "lower_mark_eV": null, "upper_mark_eV": -2.5}, "Ac 5f": {"electrons_per_atom": 0.4, "centre_eV": -2.76, "lower_mark_eV": -6.3, "upper_mark_eV": -2.1}, "S 3p": {"electrons_per_atom": 4.8, "centre_eV": -2.89, "lower_mark_eV": -3.9, "upper_mark_eV": -2.1}}, "shares_within_0.3_eV_of_the_valence_band_top_percent": {"Ce 4f": 99}, "shares_within_0.3_eV_of_the_conduction_band_bottom_percent": {"Ce 4f": 84, "Ac 6d": 8, "S 3p": 3, "Ce 5d": 2, "Ac 5f": 1, "the rest": 2}, "shares_of_the_highest_filled_state_percent": {"Ce 4f": 99}, "shares_of_the_lowest_empty_state_percent": {"Ce 4f": 88, "Ac 6d": 9, "S 3p": 1, "Ac 5f": 1, "the rest": 2}, "other_spins_edge_below_the_valence_band_top_eV": 1.87, "other_spins_edge_above_the_conduction_band_bottom_eV": 0.09, "top_and_bottom_have_opposite_spins": false}, "ground_state": {"method": "r²SCAN+rVV10", "program": "our DFT code", "energy_above_hull_meV_per_atom": 10, "magnetic_order": "ferromagnetic", "kind_of_order_is_decided_in_this_method": false}, "notes_on_the_results": {"notes": ["Part of Ce 5d lies far down, among the s bands, which pull its lower mark down to −12.5 eV, and can pull its centre too, which comes out at −4.27 eV, so neither is given as a value.", "Part of Ac 6d lies far down, among the s bands, which pull its lower mark down to −12.7 eV, and can pull its centre too, which comes out at −4.76 eV, so neither is given as a value.", "Energies are from the valence-band top, and states are counted down to −12 eV, or −17 for Ce 5d, Ac 6d and S 3p. A shell may have gaps between its marks, so its centre is a mean and needn't be a level. Weight in a distant band can pull a mark far out, and the centre too.", "The remaining notes are on the crystal's structure and ground state.", "The magnetic order is undecided, since the lowest states are too close to rank with confidence. The spins lie 8.2 Å or more apart and hardly couple, so they would be paramagnetic at all but the lowest temperatures.", "Beside the open 4f shell of trivalent Ce, the gap in r²SCAN+rVV10 usually opens at the 4f levels, and one of this size was typically a third of HSE06's in our tests."]}, "run_times": {"this_property": ["Our DFT code, r²SCAN+rVV10 single point with density of states (16 atoms, 4×4×4 k-mesh, 8×8×8 k-mesh for the density of states, spin-polarised): 98 s on 16 vCPUs (Intel Xeon)."]}}